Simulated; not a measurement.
{"material": "amorphous SiO₂/largely crystalline HfO₂ with an oxide layer of B", "family": "dipole layers between amorphous silica and largely crystalline hafnia", "design": {"dopant": "B", "codopant": null, "share": 50}, "added_cations_1e14_per_cm2": {"B": 7.26}, "method": "Learned potentials made this structure. NEP89 quenched the two films, and PET-MAD relaxed them, and then, with every mass set to 25 u, melted the middle of the stack at 5000 K, held it at 3200 K for 4.5 ps, cooled it to 1400 K in 9 ps and then to 100 K, and relaxed it. r²SCAN at 500 eV (PAW, Γ point, dipole correction) then relaxed it for up to 12 steps, towards 0.12 eV/Å. Atoms tagged 0 stayed where the potentials put them, and those tagged 2 moved as one body. A threshold shift is the vacuum step of a blank, which is the same stack with a layer of HfO₂, less this stack's.", "check_against_measurements": "This method missed its check: for six elements, differences between mean shifts were 0.32 V off, where 0.25 was allowed and predicting no change gives 0.44. That supports a large change's direction, and not its size. The other quantities are unchecked. No measured shift was compared for B.", "limits": "There is no silicon channel, gate metal or fixed charge, and the layer was put at the interface by hand. The potentials have no explicit long-range electrostatics. PET-MAD's energies favour large dipoles more than r²SCAN's do, so it probably exaggerates differences between layers. The slab's free faces can set its gap.", "note": "This is one small glass. Its step scatters by about 0.8 V from glass to glass, so only the mean of many is a prediction. A state's shares are as the DFT code divides it among the atoms, and another division would give other shares.", "caution": "Some of these results are doubtful; see the notes after them.", "zero_of_the_shifts": "The blank only adds HfO₂ to HfO₂, which should shift nothing, yet its vacuum step lies 0.26 ± 0.05 V from that of the stack with no layer, for an unknown cause. So the zero of these shifts is unsure by about that much, and those from the blank were mostly more negative than the measured ones. This layer's mean shift is negative from the blank and positive from the stack with no layer, so the calculation doesn't show which way it moves a threshold.", "threshold_shift_of_all_cells_V": {"mean": -0.07, "standard_error": 0.08, "cells": 127, "mean_from_the_stack_with_no_layer": 0.189}, "r2SCAN": {"vacuum_step_hafnia_less_silica_eV": -1.81, "slab_gap_eV": 4.381, "highest_filled_state_shares": {"Si": 0.0, "O": 0.95, "Hf": 0.05, "B": 0.0}, "lowest_empty_state_shares": {"Si": 0.0, "O": 0.39, "Hf": 0.61, "B": 0.0}, "threshold_shift_V": -0.332, "largest_force_left_eV_per_angstrom": 0.119, "dopants": {"B": {"effective_coordination_number": 3.11, "oxygen_bond_angstrom": 1.385, "share_of_its_oxygens_on_Si": 0.23, "share_of_its_oxygens_on_Hf": 0.68}}, "Si_O_Si_bridges": 44, "oxygens_on_one_Si": 8, "O_O_bonds": 0}, "structure_from_the_learned_potentials": {"cell_angstrom": [10.5, 10.5, 29.0], "elements": "Si Si O O O Si O Si Si O O Si O O Si O O O O O O Si O O Si Si Si Si O O O Si O O O O Si O Si O O O O O Si O O O Si O O Si O Si O O Si O O O Si O Si O O O O O Si O Si O Hf O Hf O O O O O O O O O Hf Hf Hf Hf O O O O O O O Hf Hf Hf O O O O O Hf Hf O O O O Hf O Hf O O O Hf O Hf Hf O Hf O O Hf O O O O Hf Hf Hf O Hf O O O O O Hf O Hf O O O O B O B O B B B O B O B O B O O O O O O", "tags": "11010011101110000100101101000010011000100000001101111100010111110011101111111111112121212122211211222122222122221212212212121221212111212111122211111111111111111111", "positions_angstrom": [[1.892, 6.896, 14.292], [5.742, 7.57, 9.641], [6.332, 1.3, 5.328], [3.707, 4.284, 12.032], [5.314, 8.679, 8.536], [4.929, 1.329, 6.182], [8.648, 9.914, 14.582], [7.611, 3.638, 10.596], [2.977, 9.913, 13.979], [9.841, 3.925, 7.055], [8.494, 4.697, 11.426], [8.914, 1.099, 11.742], [1.145, 3.707, 11.643], [1.359, 10.039, 5.575], [8.41, 9.022, 7.522], [3.289, 8.158, 5.755], [5.456, 6.79, 6.551], [2.867, 6.391, 15.499], [3.045, 9.826, 7.768], [9.927, 9.384, 7.093], [4.533, 6.632, 10.151], [8.284, 3.799, 7.517], [2.353, 1.641, 10.513], [8.396, 7.133, 15.567], [10.483, 0.13, 6.22], [9.462, 6.109, 14.839], [7.74, 1.018, 6.102], [6.879, 6.454, 7.246], [4.402, 2.863, 6.262], [0.426, 1.409, 7.09], [10.383, 1.41, 11.161], [3.821, 6.833, 6.534], [3.861, 0.31, 5.492], [6.037, 3.888, 10.883], [9.201, 4.611, 15.378], [8.003, 7.577, 6.917], [0.567, 2.962, 7.481], [3.082, 6.84, 8.012], [0.965, 2.462, 10.589], [7.867, 2.301, 7.089], [8.279, 9.181, 9.114], [9.19, 0.723, 5.349], [6.716, 6.516, 8.865], [3.444, 5.372, 5.908], [4.472, 10.071, 8.541], [1.948, 3.514, 6.907], [6.756, 6.379, 12.398], [4.209, 10.383, 10.081], [2.856, 9.693, 6.137], [9.255, 6.225, 13.264], [7.89, 2.099, 10.998], [3.464, 5.828, 9.216], [6.464, 8.442, 10.785], [8.313, 6.185, 11.996], [8.104, 3.951, 9.109], [0.556, 2.949, 9.099], [3.469, 4.04, 6.857], [0.439, 6.734, 14.98], [7.447, 10.14, 6.884], [8.895, 1.441, 13.323], [5.015, 3.353, 12.02], [3.04, 10.349, 12.423], [2.246, 4.907, 11.752], [1.966, 6.009, 12.92], [3.98, 4.497, 8.362], [5.157, 0.792, 7.715], [2.256, 5.527, 10.239], [8.498, 10.052, 11.533], [3.532, 0.797, 11.213], [7.414, 4.981, 6.821], [8.047, 8.787, 10.653], [8.806, 7.404, 11.036], [7.697, 6.518, 19.595], [2.042, 10.466, 19.293], [7.652, 1.136, 19.417], [4.881, 7.284, 17.491], [10.362, 9.222, 16.935], [5.719, 3.348, 13.483], [6.93, 4.81, 16.911], [2.202, 2.505, 16.287], [4.074, 4.695, 17.54], [9.436, 0.226, 19.528], [2.451, 9.502, 23.663], [6.274, 8.769, 15.817], [2.449, 2.818, 22.138], [2.559, 3.373, 18.027], [5.949, 8.066, 22.143], [5.926, 8.948, 18.396], [4.199, 6.663, 21.657], [5.916, 2.498, 20.003], [9.451, 9.498, 23.668], [7.699, 9.185, 21.851], [2.449, 1.442, 23.61], [9.371, 2.771, 20.038], [6.105, 2.632, 15.66], [4.201, 0.152, 23.235], [6.429, 6.587, 16.293], [8.46, 9.132, 16.376], [2.45, 6.692, 23.613], [0.7, 9.185, 21.848], [0.702, 6.664, 21.656], [7.448, 10.243, 17.749], [0.699, 3.935, 21.845], [5.95, 2.818, 22.138], [7.701, 0.151, 23.236], [2.447, 4.25, 23.664], [7.698, 6.665, 21.657], [4.261, 2.166, 18.077], [4.198, 1.414, 21.654], [7.7, 5.402, 23.236], [0.702, 1.413, 21.652], [9.45, 2.817, 22.137], [6.383, 5.093, 19.498], [5.951, 4.246, 23.667], [5.987, 0.031, 19.742], [4.199, 5.402, 23.239], [7.701, 1.413, 21.653], [4.147, 0.956, 19.636], [0.7, 5.401, 23.236], [9.45, 6.688, 23.611], [0.548, 1.247, 19.618], [4.2, 3.936, 21.85], [2.469, 2.465, 19.935], [9.45, 8.067, 22.142], [9.647, 5.03, 19.22], [4.203, 9.188, 21.846], [9.45, 1.437, 23.606], [0.392, 3.032, 18.385], [2.451, 8.068, 22.141], [5.806, 3.689, 18.294], [0.701, 0.152, 23.234], [1.99, 5.243, 18.75], [3.024, 6.536, 17.427], [8.947, 1.472, 15.666], [5.949, 9.496, 23.672], [4.004, 9.522, 18.788], [9.45, 4.248, 23.665], [2.227, 8.016, 19.717], [7.994, 3.159, 16.059], [6.239, 7.883, 20.022], [0.632, 6.57, 19.552], [5.951, 1.436, 23.605], [7.7, 3.936, 21.848], [5.947, 6.687, 23.613], [2.278, 0.611, 14.842], [6.109, 6.95, 13.449], [3.939, 2.302, 14.657], [8.858, 0.75, 14.507], [9.466, 7.609, 19.997], [2.592, 9.176, 18.838], [0.876, 8.433, 17.27], [5.226, 2.764, 14.631], [4.657, 1.814, 11.725], [2.814, 1.808, 15.295], [7.617, 2.592, 17.974], [9.944, 3.696, 19.168], [0.749, 7.1, 17.588], [5.523, 8.958, 14.662], [5.75, 6.182, 14.511], [5.841, 8.301, 13.495], [4.439, 9.768, 14.698], [2.199, 8.481, 14.03], [2.219, 8.817, 17.437], [7.525, 7.597, 17.841]]}, "structure_after_r2SCAN": {"cell_angstrom": [10.5, 10.5, 29.0], "elements": "Si Si O O O Si O Si Si O O Si O O Si O O O O O O Si O O Si Si Si Si O O O Si O O O O Si O Si O O O O O Si O O O Si O O Si O Si O O Si O O O Si O Si O O O O O Si O Si O Hf O Hf O O O O O O O O O Hf Hf Hf Hf O O O O O O O Hf Hf Hf O O O O O Hf Hf O O O O Hf O Hf O O O Hf O Hf Hf O Hf O O Hf O O O O Hf Hf Hf O Hf O O O O O Hf O Hf O O O O B O B O B B B O B O B O B O O O O O O", "tags": "11010011101110000100101101000010011000100000001101111100010111110011101111111111112121212122211211222122222122221212212212121221212111212111122211111111111111111111", "positions_angstrom": [[2.068, 6.834, 14.361], [5.75, 7.572, 9.64], [6.332, 1.3, 5.328], [3.735, 4.247, 11.996], [5.314, 8.679, 8.536], [4.929, 1.329, 6.182], [8.894, 9.805, 14.599], [7.652, 3.688, 10.614], [3.175, 9.852, 14.047], [9.841, 3.925, 7.055], [8.576, 4.745, 11.4], [8.926, 1.125, 11.786], [1.16, 3.723, 11.641], [1.359, 10.039, 5.575], [8.41, 9.022, 7.522], [3.289, 8.158, 5.755], [5.456, 6.79, 6.551], [3.041, 6.326, 15.577], [3.045, 9.826, 7.768], [9.927, 9.384, 7.093], [4.542, 6.635, 10.151], [8.284, 3.799, 7.517], [2.363, 1.625, 10.6], [8.583, 7.052, 15.603], [10.483, 0.13, 6.22], [9.638, 6.047, 14.831], [7.74, 1.018, 6.102], [6.879, 6.454, 7.246], [4.402, 2.863, 6.262], [0.426, 1.409, 7.09], [10.383, 1.432, 11.176], [3.821, 6.833, 6.534], [3.861, 0.31, 5.492], [6.08, 3.956, 10.876], [9.36, 4.536, 15.334], [8.003, 7.577, 6.917], [0.567, 2.962, 7.481], [3.082, 6.84, 8.012], [0.979, 2.464, 10.598], [7.867, 2.301, 7.089], [8.279, 9.181, 9.114], [9.19, 0.723, 5.349], [6.716, 6.516, 8.865], [3.444, 5.372, 5.908], [4.472, 10.071, 8.541], [1.948, 3.514, 6.907], [6.908, 6.377, 12.49], [4.204, 10.378, 10.082], [2.856, 9.693, 6.137], [9.44, 6.229, 13.257], [7.906, 2.167, 11.097], [3.471, 5.833, 9.217], [6.484, 8.416, 10.799], [8.444, 6.217, 12.017], [8.104, 3.951, 9.109], [0.556, 2.949, 9.099], [3.469, 4.04, 6.857], [0.611, 6.665, 15.044], [7.447, 10.14, 6.884], [8.957, 1.391, 13.387], [5.07, 3.364, 11.989], [3.21, 10.341, 12.501], [2.285, 4.897, 11.757], [2.088, 5.963, 12.977], [3.98, 4.497, 8.362], [5.157, 0.792, 7.715], [2.272, 5.549, 10.258], [8.472, 10.098, 11.524], [3.588, 0.794, 11.246], [7.414, 4.981, 6.821], [8.057, 8.809, 10.659], [8.873, 7.464, 11.068], [7.996, 6.474, 19.69], [2.316, 10.364, 19.412], [7.935, 1.046, 19.482], [5.128, 7.2, 17.574], [10.603, 9.106, 16.998], [5.777, 3.38, 13.446], [7.081, 4.648, 16.878], [2.469, 2.435, 16.369], [4.336, 4.614, 17.64], [9.721, 0.136, 19.646], [2.742, 9.388, 23.766], [6.494, 8.756, 15.949], [2.74, 2.704, 22.24], [2.833, 3.28, 18.11], [6.239, 7.952, 22.246], [6.195, 8.861, 18.472], [4.49, 6.549, 21.76], [6.194, 2.4, 20.1], [9.741, 9.384, 23.77], [7.99, 9.071, 21.953], [2.739, 1.328, 23.712], [9.641, 2.676, 20.131], [6.441, 2.426, 15.464], [4.492, 0.038, 23.337], [6.66, 6.488, 16.373], [8.708, 9.06, 16.414], [2.74, 6.578, 23.715], [0.99, 9.071, 21.95], [0.993, 6.55, 21.759], [7.753, 10.142, 17.854], [0.99, 3.821, 21.947], [6.24, 2.704, 22.24], [7.991, 0.037, 23.338], [2.738, 4.136, 23.767], [7.989, 6.551, 21.759], [4.545, 2.084, 18.164], [4.489, 1.3, 21.756], [7.991, 5.288, 23.339], [0.993, 1.299, 21.754], [9.74, 2.703, 22.24], [6.735, 5.007, 19.559], [6.242, 4.132, 23.769], [6.273, -0.058, 19.827], [4.49, 5.288, 23.341], [7.992, 1.299, 21.756], [4.441, 0.878, 19.732], [0.991, 5.287, 23.338], [9.741, 6.574, 23.713], [0.833, 1.143, 19.714], [4.491, 3.822, 21.952], [2.765, 2.37, 20.037], [9.74, 7.953, 22.244], [9.938, 4.933, 19.322], [4.494, 9.074, 21.949], [9.74, 1.323, 23.709], [0.677, 2.939, 18.486], [2.742, 7.954, 22.243], [6.078, 3.62, 18.4], [0.991, 0.038, 23.336], [2.254, 5.148, 18.833], [3.274, 6.451, 17.506], [9.198, 1.335, 15.73], [6.24, 9.382, 23.774], [4.281, 9.446, 18.877], [9.741, 4.134, 23.767], [2.521, 7.912, 19.8], [8.216, 3.037, 16.055], [6.523, 7.797, 20.112], [0.921, 6.468, 19.652], [6.242, 1.322, 23.707], [7.991, 3.822, 21.95], [6.238, 6.573, 23.715], [2.476, 0.526, 14.943], [6.311, 6.988, 13.539], [4.169, 2.177, 14.714], [9.045, 0.654, 14.546], [9.762, 7.52, 20.1], [2.873, 9.089, 18.931], [1.136, 8.354, 17.364], [5.439, 2.656, 14.564], [4.738, 1.821, 11.683], [3.048, 1.713, 15.37], [7.84, 2.487, 18.005], [10.225, 3.6, 19.262], [1.026, 7.02, 17.697], [5.765, 8.951, 14.779], [5.897, 6.242, 14.603], [6.161, 8.35, 13.601], [4.63, 9.691, 14.782], [2.402, 8.413, 14.088], [2.471, 8.755, 17.535], [7.779, 7.492, 17.905]]}, "notes_on_the_results": {"known_limit": "The melt's height was fixed by an assumed volume for each oxide, mostly near its crystal's, so the added thickness largely repeats that input, and says little about which volumes suit a glass. Also, the blank's own HfO₂ opens about two Si–O–Si bridges a cell, and leaves about four more oxygens on one Si, so a gain in bridges against the blank needn't mean that a layer makes any. "}, "run_times": ["melt and quench of 2 cells with the learned potential PET-MAD, 64 runs (164 atoms): 2,351 to 4,803 s each on 4 vCPUs (AMD EPYC, Intel Xeon).", "r²SCAN relaxation, 128 runs (164 atoms): 96 to 655 s each on 16 vCPUs (AMD EPYC, Intel Xeon).", "HSE06 single point, 4 runs (164 atoms): 414 to 902 s each on 16 vCPUs (AMD EPYC, Intel Xeon)."]}